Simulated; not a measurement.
{"formula": "ZrP2", "space_group": "P4/nmm", "property": "relaxed structure and formation energy", "method": {"name": "r²SCAN", "program": "dft", "known_error": "On compounds other than oxides and halides in our tests, it missed measured formation enthalpies by 0.06 eV per atom and volumes by 1.6% on average. Its competing phases and elements may have used any of our builds. Put on one zero, their energies agreed within 0.13 meV per atom in nine of ten, but about one magnetic run in fifty ended in another state."}, "notes": ["A learned potential took the relaxation's first steps, and DFT finished it. No distortion of lower symmetry was looked for, except any that an order of spins or orbitals brings, so the crystal may be unstable against one.", "The hull is built from a list of measured and predicted phases of these elements, in the same method. Most of those were relaxed by a learned potential and then loosely by DFT, which in a few left the potential's cell as it was.", "In our tests the cohesive energies of 22 transition metals missed by 0.4 eV per atom on average, and a compound carries its elements' errors in proportion.", "The states at the Fermi level are averaged over about 0.1 eV.", "A label such as P1 counts that element's sites, in the structure's order.", "The formation energy is relative to ω-Zr (lower in r²SCAN than its usual form) and black P (measured enthalpies usually start from red P or else from white P, which lies higher)."], "structure": {"origin_choice": 2, "cell": {"a": 3.567, "c": 7.968}, "sites": [["Zr", "2c", 0.25, 0.25, 0.2671], ["P", "2a", 0.75, 0.25, 0], ["P", "2c", 0.25, 0.25, 0.6163]], "relaxed_in": "r²SCAN", "before_relaxation": {"source": "a calculated one from the Alexandria database", "space_group": "P4/nmm", "origin_choice": 2, "cell": {"a": 3.57, "c": 7.985}, "sites": [["Zr", "2c", 0.25, 0.25, 0.2658], ["P", "2a", 0.75, 0.25, 0], ["P", "2c", 0.25, 0.25, 0.6147]]}}, "values": {"formation_energy_eV_per_atom": -1.046, "energy_above_hull_meV_per_atom": 39, "cohesive_energy_eV_per_atom": 5.2, "band_gap_eV": 0.0, "states_at_fermi_level_per_eV_per_atom": 0.32, "unenhanced_sommerfeld_coefficient_mJ_per_K2_per_mol_of_atoms": 0.75, "density_g_per_cm3": 5.02, "volume_Å3_per_atom": 16.89, "magnetic_order": "none", "dimensions_of_bonding": 3, "is_polar": false, "nearest_neighbours_Å": {"P–P": 2.52, "Zr–P": 2.69}, "neighbours": {"Zr": "9 P (4 at 2.69 and 5 at 2.78 Å)", "P1": "4 P at 2.52 Å and 4 Zr at 2.78 Å", "P2": "5 Zr (4 at 2.69 and 1 at 2.78 Å)"}, "shortest_distances_of_other_pairs_Å": {"Zr–Zr": 3.57}, "lowest_mixture_of_other_formulas": [{"formula": "ZrP", "space_group": "P6_3/mmc", "share_of_atoms": 0.667, "formation_energy_eV_per_atom": -1.557, "structure_is_from": "the Materials Project"}, {"formula": "P", "space_group": "P2/c", "share_of_atoms": 0.333, "formation_energy_eV_per_atom": -0.02, "lies_below_the_elements_reference": true}], "energy_above_that_mixture_meV_per_atom": -1}, "measured": ["Measured on ZrP2 (phase not stated): density 5.1 g/cm³ (orthorhombic).", "Measured on ZrP2 (Pnma): density 5.098 g/cm³ (X-ray).", "Measured on ZrP2 (Pnma): volume 16.69 Å³/atom (diffraction)."], "notes_on_the_results": {"notes": ["Through its 9 P, Zr shares faces with 4 Zr, edges with 8 Zr, and corners with 4 Zr.", "The crystal lies 39 meV per atom above another structure of this formula, a measured one (COD 8104001) in space group Pnma. That structure has a formation energy of −1.085 eV per atom and 16.9 Å³ per atom, and is listed with 12 atoms in its primitive cell. On its own mesh of k-points, that structure's gap is zero in r²SCAN.", "No lower state came from starting with parallel spins."]}, "run_times": {"relaxation_and_ground_state": ["The learned potential PET-MAD, first guess at the structure, which DFT may not use (6 atoms): 13 s on 4 vCPUs (Intel Xeon).", "r²SCAN single point, 5 runs (6 atoms): from 5 s (100 k-points, spin-polarised) to 7 s (968 k-points) on 4 vCPUs, summing to 29 s.", "r²SCAN relaxation (6 atoms, 384 k-points, 6 steps): 10 s on 4 vCPUs (AMD EPYC).", "r²SCAN relaxation (6 atoms, 968 k-points, 4 steps): 5 s on 16 vCPUs (Intel Xeon).", "r²SCAN single point with band energies (6 atoms, 432 k-points, bands at 205 k-points): 7 s on 4 vCPUs (Intel Xeon).", "Together these used 5.3 vCPU-minutes."]}}